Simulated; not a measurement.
{"material": "amorphous Hf₆₈Si₂₁La₁₁ oxide", "family": "amorphous high-κ oxides", "design": {"base": "Hf", "second": "La", "second_percent": 11, "third": "Si", "third_percent": 21, "fourth": null, "fourth_percent": 0, "nitrogen": 0}, "nominal_atomic_percent": {"Hf": 23.09, "La": 3.74, "O": 66.04, "Si": 7.13}, "method": "One cell of this glass, which learned potentials quenched from the melt and DFT then relaxed. One cell's values scatter about the glass's. Springs kept the hot anions from pairing. So fast a quench leaves more disorder than a real glass has, and the composition may really crystallise or unmix. VASP then calculated the cells in r²SCAN+rVV10 at one k-point, without spin. A cell counts as relaxed if no force is over 0.15 eV/Å. A learned potential proposes how the ions follow a strain or a field, and directions in which it slides are pinned. That can leave one cell's modulus a fifth too high. The moduli are Voigt's averages, an upper bound. Neighbours are counted within 1.32 times the cation's usual distance to its three nearest anions, and their means are over the cations. The mean bond length averages each kind of bond's median. The formation energy is from the elements' crystals and molecules, whose runs had their own cutoff and k-meshes, with no correction. The electrons' responses are plain r²SCAN's. The spectrum is of independent electrons on a finer mesh, with the empty bands raised by HSE06's shift. Tauc's line is fitted where α is 30,000 to 200,000 per cm, and no gap is given where it ends well below the cells' lowest transitions. The index is at 633 nm, from ε∞ in a finite field, with that spectrum's dispersion.", "check_against_measurements": {"summary": "Against measurements on dense films and bulk glasses of oxides and oxynitrides, this method's mean error, and its root-mean-square error in a change, were: density 1% low and 5% (45 cases); Young's modulus 18% low and 21% (29 cases); index 1% high and 3% (34 cases); dielectric constant κ 3% low and 37% (76 cases); Tauc gap 13% low and 23% (31 cases, and 1 with no value). Over amorphous materials of all sorts, they were 1% high and 2% for 50 bond lengths, and 1% high and 13% for 53 coordination numbers. No formation energy or thermal conductivity was compared.", "properties": {"density": {"bar": "met", "least_change_taken_as_resolved": "12%"}, "Young's modulus": {"bar": "missed, with an error in a change of 21% (23% among films), against a bar of 11% and 64% for predicting no change", "least_change_taken_as_resolved": "26%"}, "refractive index": {"bar": "missed, with an error in a change of 4.1% among films, against a bar of 3.5% and 19% for predicting no change", "least_change_taken_as_resolved": "7%"}, "dielectric constant κ": {"bar": "missed, with an error in a change of 37% (45% among films), against a bar of 15% and 90% for predicting no change", "least_change_taken_as_resolved": "57%"}, "Tauc gap": {"bar": "missed, with an error in a change of 23%, against a bar of 9% and 39% for predicting no change", "least_change_taken_as_resolved": "26%"}, "mean bond length": {"bar": "missed, with an error in a change of 2.7% among films, against a bar of 2% and 22% for predicting no change", "least_change_taken_as_resolved": "4%"}, "mean coordination number": {"bar": "missed, with an error in a change of 13% (15% among films), against a bar of 10% and 69% for predicting no change", "least_change_taken_as_resolved": "17%"}}}, "atoms_in_the_cell": {"Hf": 23, "La": 4, "O": 66, "Si": 7}, "density_g_per_cm3": 7.492, "youngs_modulus_gpa": 105.422, "mean_coordination": 6.0, "mean_bond_length_angstrom": 2.114, "formation_energy_ev_per_atom": -3.569, "static_dielectric_constant": 19.312, "refractive_index": 1.96, "tauc_gap_ev": 5.485, "bulk_modulus_gpa": 76.107, "shear_modulus_gpa": 41.533, "electronic_dielectric_constant": 3.743, "hse06_gap_between_levels_at_gamma_ev": 4.899, "failures": [], "structure_from_the_learned_potential": {"cubic_cell_side_angstrom": 11.001, "positions_angstrom": {"Hf": [[4.671, 2.496, 6.079], [7.504, 1.901, 8.921], [2.407, 8.55, 4.645], [2.406, 8.692, 7.926], [6.455, 5.135, 8.11], [9.939, 10.738, 7.824], [10.669, 6.468, 9.909], [2.352, 3.444, 3.807], [1.566, 0.696, 5.312], [9.443, 5.158, 6.665], [2.119, 0.651, 8.542], [3.815, 5.809, 5.609], [10.711, 3.067, 9.669], [8.097, 4.159, 1.109], [4.395, 0.039, 3.696], [5.809, 10.757, 7.405], [0.534, 4.482, 1.401], [1.46, 3.555, 7.035], [10.273, 1.687, 3.138], [4.14, 5.845, 2.169], [2.558, 2.015, 0.877], [8.101, 8.144, 7.906], [2.891, 5.883, 9.593]], "La": [[5.006, 10.77, 0.26], [8.808, 10.171, 0.301], [7.129, 5.079, 4.34], [9.391, 9.371, 4.288]], "O": [[1.873, 9.792, 6.266], [6.649, 6.923, 9.173], [9.892, 0.492, 1.74], [4.467, 9.162, 4.939], [5.637, 1.78, 7.911], [6.993, 9.288, 1.25], [0.791, 5.098, 3.438], [7.329, 3.134, 2.615], [7.022, 0.652, 10.369], [1.312, 2.037, 2.727], [2.409, 10.396, 3.868], [0.584, 7.712, 4.333], [4.892, 4.825, 9.559], [6.843, 8.728, 3.848], [5.657, 4.728, 1.172], [4.092, 7.446, 8.645], [9.415, 9.202, 6.621], [6.259, 2.702, 4.838], [4.719, 9.493, 2.364], [3.197, 6.836, 3.831], [1.508, 2.578, 8.896], [5.3, 4.543, 6.597], [7.626, 6.263, 6.836], [6.29, 9.272, 8.81], [9.551, 1.449, 9.282], [0.892, 2.697, 5.145], [8.501, 1.269, 4.101], [5.572, 6.826, 5.304], [5.166, 0.466, 5.684], [7.835, 0.38, 7.56], [4.295, 4.599, 3.811], [0.629, 2.65, 0.379], [10.643, 4.048, 7.905], [0.448, 5.418, 5.961], [3.201, 6.246, 0.51], [8.638, 3.965, 5.408], [9.476, 8.441, 2.248], [5.718, 7.029, 2.365], [9.11, 9.434, 9.115], [3.0, 3.952, 5.695], [2.75, 7.398, 6.358], [9.626, 6.735, 8.249], [7.898, 3.841, 8.133], [2.646, 0.595, 10.463], [6.895, 3.389, 10.505], [10.886, 6.406, 1.181], [1.421, 7.335, 9.203], [9.835, 3.548, 2.116], [9.581, 4.537, 10.644], [4.868, 8.502, 10.849], [9.184, 7.519, 10.858], [3.422, 1.794, 4.443], [6.692, 9.006, 6.401], [3.722, 0.883, 1.945], [0.916, 10.002, 8.684], [0.411, 0.934, 7.106], [8.323, 5.964, 1.916], [4.271, 2.7, 10.97], [6.178, 0.742, 2.998], [2.625, 4.982, 7.833], [9.477, 6.362, 4.722], [2.87, 1.708, 6.924], [2.561, 4.043, 1.801], [1.069, 4.982, 10.299], [3.774, 10.273, 8.21], [10.857, 0.153, 4.439]], "Si": [[5.336, 3.875, 10.839], [5.427, 8.021, 9.465], [9.403, 7.096, 1.414], [6.063, 8.591, 2.335], [0.093, 6.153, 4.531], [7.077, 1.886, 3.674], [5.868, 8.398, 5.141]]}}, "structure_relaxed_by_dft": {"cubic_cell_side_angstrom": 10.944, "positions_angstrom": {"Hf": [[4.66, 2.481, 6.052], [7.493, 1.883, 8.855], [2.351, 8.49, 4.621], [2.392, 8.655, 7.898], [6.457, 5.07, 8.095], [9.911, 10.685, 7.753], [10.598, 6.446, 9.843], [2.368, 3.423, 3.777], [1.57, 0.694, 5.282], [9.386, 5.075, 6.61], [2.124, 0.66, 8.504], [3.764, 5.765, 5.656], [10.671, 3.05, 9.617], [8.058, 4.172, 1.077], [4.358, 0.012, 3.687], [5.779, 10.694, 7.376], [0.568, 4.493, 1.381], [1.462, 3.525, 6.989], [10.198, 1.787, 3.186], [4.095, 5.805, 2.175], [2.53, 1.982, 0.873], [8.085, 8.105, 7.827], [2.873, 5.852, 9.544]], "La": [[4.975, 10.711, 0.271], [8.79, 10.154, 0.285], [7.077, 5.051, 4.313], [9.163, 9.572, 4.202]], "O": [[1.857, 9.772, 6.248], [6.646, 6.857, 9.133], [9.782, 0.543, 1.82], [4.406, 9.104, 4.938], [5.626, 1.782, 7.869], [6.981, 9.255, 1.267], [0.815, 5.061, 3.416], [7.336, 3.06, 2.551], [6.997, 0.67, 10.325], [1.287, 2.035, 2.713], [2.365, 10.336, 3.837], [0.556, 7.657, 4.297], [4.832, 4.815, 9.52], [6.765, 8.676, 3.832], [5.629, 4.685, 1.177], [4.086, 7.42, 8.606], [9.362, 9.172, 6.527], [6.2, 2.685, 4.758], [4.657, 9.404, 2.355], [3.164, 6.781, 3.827], [1.55, 2.593, 8.883], [5.287, 4.491, 6.591], [7.578, 6.181, 6.784], [6.279, 9.219, 8.782], [9.521, 1.414, 9.252], [0.885, 2.703, 5.109], [8.412, 1.187, 4.12], [5.517, 6.77, 5.324], [5.162, 0.448, 5.644], [7.809, 0.368, 7.501], [4.295, 4.559, 3.805], [0.617, 2.651, 0.394], [10.611, 4.023, 7.864], [0.47, 5.371, 5.929], [3.118, 6.216, 0.526], [8.611, 3.853, 5.343], [9.443, 8.451, 2.254], [5.7, 6.953, 2.374], [9.092, 9.379, 9.033], [3.003, 3.9, 5.659], [2.706, 7.375, 6.342], [9.58, 6.686, 8.172], [7.938, 3.801, 8.061], [2.626, 0.548, 10.429], [6.862, 3.423, 10.374], [10.833, 6.399, 1.169], [1.407, 7.311, 9.153], [9.795, 3.601, 2.105], [9.527, 4.525, 10.569], [4.888, 8.402, 10.842], [9.133, 7.518, 10.796], [3.4, 1.756, 4.426], [6.652, 8.954, 6.37], [3.683, 0.86, 1.948], [0.898, 9.972, 8.643], [0.434, 1.005, 7.1], [8.269, 5.967, 1.899], [4.267, 2.639, 10.9], [6.134, 0.693, 2.935], [2.649, 5.002, 7.73], [9.406, 6.248, 4.693], [2.872, 1.705, 6.889], [2.595, 4.007, 1.776], [1.06, 4.952, 10.219], [3.774, 10.234, 8.184], [10.774, 0.23, 4.458]], "Si": [[5.299, 3.845, 10.776], [5.434, 7.957, 9.437], [9.357, 7.105, 1.419], [6.015, 8.521, 2.301], [0.084, 6.105, 4.504], [7.02, 1.845, 3.62], [5.805, 8.339, 5.131]]}}, "run_times": ["melt and quench on the learned potential PET-MAD-S 1.6 (with VASP's single points, to correct its pressure), 6 runs (98 to 100 atoms): 6,619 to 13,058 s each on 4 vCPUs (AMD EPYC, Intel Xeon).", "r²SCAN+rVV10 relaxation in VASP, 6 runs (98 to 100 atoms): 331 to 676 s each on 16 vCPUs (AMD EPYC, Intel Xeon).", "r²SCAN response to a field in VASP, 4 runs (100 atoms): 1,197 to 2,962 s each on 16 vCPUs (AMD EPYC, Intel Xeon).", "r²SCAN+rVV10 force constants in VASP, 4 runs (100 atoms): 694 to 1,089 s each on 16 vCPUs (AMD EPYC, Intel Xeon).", "r²SCAN+rVV10 elastic constants in VASP, 6 runs (98 to 100 atoms): 1,157 to 2,017 s each on 16 vCPUs (AMD EPYC, Intel Xeon).", "HSE06 levels in VASP, 4 runs (100 atoms): 239 to 379 s each on 16 vCPUs (AMD EPYC).", "r²SCAN optical spectrum in VASP, 4 runs (100 atoms): 1,024 to 1,120 s each on 16 vCPUs (AMD EPYC)."]}